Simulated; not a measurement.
{"material": "amorphous Hf₇₂Si₁₉Zr₉ oxynitride with 50% N", "nominal_atomic_percent": {"Hf": 27.69, "N": 30.77, "O": 30.77, "Si": 7.31, "Zr": 3.46}, "how_its_cells_were_made": "The learned potential PET-MAD-S 1.6 cooled 6 melts of about 101 atoms (starting temperature 4300 to 4500 K) at 94 to 290 K/ps, with its pressure corrected to DFT's, to 45% of their starting temperature, and then to 300 K in a few ps. VASP, in r²SCAN+rVV10 without spin, then relaxed each glass's atoms and volume at 0 K. Springs kept the hot anions from pairing. So fast a quench leaves more disorder than a real glass has, and the composition may really crystallise or unmix.", "cell": "Number 3 of 6. One cell's values scatter about the glass's.", "atoms_in_the_cell": {"Hf": 27, "N": 30, "O": 31, "Si": 7, "Zr": 4}, "structure": {"method": "A learned potential's quench, last relaxed in r²SCAN+rVV10 by our DFT code.", "cubic_cell_side_angstrom": 10.638, "positions_angstrom": {"Hf": [[8.51, 0.94, 4.88], [7.24, 2.97, 2.55], [2.79, 1.36, 2.43], [1.79, 1.95, 9.51], [6.21, 9.15, 5.59], [8.13, 9.08, 2.05], [4.41, 9.91, 8.33], [4.74, 1.76, 10.4], [4.76, 6.47, 6.5], [0.03, 8.8, 4.17], [4.94, 4.55, 8.97], [1.29, 0.36, 6.24], [7.78, 6.5, 3.94], [0.79, 4.85, 9.35], [10.57, 5.96, 5.6], [1.7, 8.15, 7.72], [4.7, 1.45, 5.3], [0.21, 6.51, 1.95], [9.89, 10.54, 9.64], [3.07, 5.93, 3.47], [2.74, 3.79, 6.46], [6.87, 3.75, 5.84], [9.11, 8.56, 7.02], [7.25, 0.67, 7.8], [6.73, 8.11, 9.52], [5.03, 8.86, 2.36], [2.29, 9.39, 0.55]], "N": [[5.45, 0.22, 6.83], [4.3, 5.02, 1.98], [0.3, 9.1, 6.4], [8.98, 2.82, 1.38], [8.53, 0.02, 0.67], [3.62, 10.28, 1.77], [0.77, 0.33, 0.39], [8.79, 4.92, 6.25], [6.32, 9.17, 0.78], [1.8, 9.94, 4.44], [8.44, 6.97, 8.46], [9.17, 4.35, 8.76], [3.65, 5.26, 5.19], [6.75, 9.13, 3.58], [10.49, 6.23, 10.61], [6.28, 1.58, 1.24], [1.61, 4.84, 2.27], [7.94, 10.05, 6.2], [5.98, 0.18, 9.51], [1.24, 3.38, 7.92], [3.0, 8.14, 9.41], [9.12, 7.5, 5.28], [3.11, 2.65, 0.85], [2.81, 5.31, 10.3], [5.38, 6.33, 10.29], [0.8, 4.06, 5.37], [9.44, 10.31, 3.36], [5.59, 8.22, 7.75], [7.96, 2.24, 6.63], [6.42, 5.14, 7.53]], "O": [[0.99, 8.35, 1.81], [0.77, 6.33, 7.45], [0.54, 0.77, 8.3], [1.08, 6.93, 4.1], [2.62, 10.01, 7.41], [3.73, 2.83, 8.89], [3.69, 7.85, 3.7], [8.73, 1.56, 9.14], [10.53, 8.53, 9.1], [8.2, 9.61, 8.7], [10.3, 1.42, 5.76], [8.98, 2.58, 3.78], [6.36, 6.8, 2.3], [6.18, 3.06, 9.55], [9.65, 5.34, 3.46], [6.99, 4.57, 3.96], [4.0, 2.19, 3.6], [6.26, 7.04, 5.26], [6.9, 4.5, 1.1], [9.23, 7.57, 2.72], [8.46, 7.94, 0.17], [6.61, 1.85, 4.37], [3.59, 7.65, 1.19], [4.43, 9.95, 4.69], [4.96, 3.17, 6.3], [3.25, 0.37, 9.77], [0.94, 1.86, 2.96], [2.76, 1.78, 5.99], [3.6, 5.34, 7.73], [0.68, 3.29, 10.49], [3.12, 7.93, 6.13]], "Si": [[3.64, 6.85, 10.39], [5.73, 5.65, 1.3], [6.81, 0.17, 0.41], [2.92, 4.36, 1.14], [8.15, 5.4, 7.8], [9.55, 7.31, 9.79], [3.11, 8.95, 4.78]], "Zr": [[8.19, 3.22, 10.2], [9.99, 1.07, 1.85], [0.15, 3.66, 3.48], [9.94, 3.15, 6.97]]}}, "density": {"method": "The volume that VASP's r²SCAN+rVV10 gave after the learned potential's quench.", "known_error": "It was 4% from the measured density (root mean square) in 45 oxide glasses and dense films.", "g_per_cm3": 8.69}, "thermal_conductivity": {"method": "Calculated by the harmonic theory of Allen and Feldman, in r²SCAN+rVV10 without spin, by our plane-wave PAW DFT code. That relaxed the cell's atoms again at its volume, to 0.003 eV/Å, and found its force constants by perturbation theory, at 500 eV and Γ. They were interpolated to 4×4×4 wavevectors, with the long-ranged forces of the Born charges. A mode's diffusivity sums its couplings to the others by the heat flux, and we gave that sum's delta function a Gaussian's standard deviation of 1.3 meV, which is four spacings of the lower half of the modes. The modes have Bose–Einstein statistics, and the structure is frozen at every temperature. Anharmonicity, the long free paths of sound waves, any electrons' heat and a film's interfaces are left out.", "known_error": "It usually reads low, and it failed its check on films. For about 55 bulk oxide glasses at room temperature, it gave a median 0.8 of the measured value, and 0.65 to 1.1 for eight in ten. About a quarter of those were measured as diffusivities, which we multiplied by our own heat capacities. For 19 oxide and nitride films the median was 0.8 too, but that range was 0.5 to 1.6, and it predicted the changes between one laboratory's films no better than assuming none. In–Zn and In–Ga–Zn oxides read 0.45 to 0.75, and no oxide of Hf or Zr could be checked. Other temperatures are nearly unchecked, and the cold values can be much lower still, as Si₃N₄'s was at 100 K.", "at_300_k_w_per_m_k": 0.793, "along_x_y_and_z_at_300_k_w_per_m_k": [0.817, 0.786, 0.776], "by_temperature_w_per_m_k": {"100 K": 0.381, "150 K": 0.522, "200 K": 0.637, "250 K": 0.726, "300 K": 0.793, "400 K": 0.881, "500 K": 0.931, "600 K": 0.963}}, "dielectric_response": {"method": "Perturbation theory in r²SCAN+rVV10 by our DFT code, on a shifted 2×2×2 mesh, with the ions' part from the harmonic modes at Γ. One soft mode can dominate that part in a cell.", "known_error": "These weren't themselves checked against measurements. In 356 oxide cells both constants were a median 2% above those of a method in VASP, whose static constant erred by about 25% against measured oxides. That one was 1.6 to 1.8 times too high for five of nine films with much La or Zr, and only 0.4 to 0.6 of the four highest measured constants, those of Nb₂O₅, SrTa₂O₆, LaLuO₃ and a bismuth borate.", "electronic_dielectric_constant": 5.68, "static_dielectric_constant": 23.2, "mean_born_charges_e": {"Hf": 4.94, "N": -3.16, "O": -2.66, "Si": 3.43, "Zr": 4.93}}, "notes_on_the_results": {"remarks": ["1 of the 6 melts showed Bragg peaks at first, and ended amorphous only when cooled again, faster."]}, "run_times": ["r²SCAN+rVV10 relaxation, perturbation theory with a field and Allen–Feldman sums in our DFT code (99 atoms): 756 s on 16 vCPUs (AMD EPYC)."]}